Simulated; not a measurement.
{"formula": "LaCu2Sb2", "space_group": "Cmcm", "property": "electric field gradients and quadrupole couplings", "method": {"name": "r²SCAN", "program": "dft", "known_error": "In our tests on 74 crystals, 83 quadrupole couplings of various elements lay typically 10% from the measured ones, and within 25% four times in five, though small ones can be far off."}, "notes": ["The gradients are for atoms at rest. Vzz is the tensor's principal value of largest size. A coupling is the size of eQVzz/h, for the isotope's tabulated quadrupole moment Q (Stone, IAEA, INDC(NDS)-0833, 2021). A site's number counts its element's sites in the structure's order.", "Spin–orbit coupling is left out, which can move the gradients at and beside Sb. In our tests it moved some heavy elements' by next to nothing, and Bi's in Bi₂Se₃ by over half."], "caution": "Some of these results are doubtful; see the notes after them.", "structure": {"cell": {"a": 4.383, "b": 23.453, "c": 4.365}, "sites": [["La", "4c", 0, 0.1392, 0.25], ["Cu", "4c", 0, 0.5268, 0.25], ["Cu", "4c", 0, 0.9739, 0.25], ["Sb", "4c", 0, 0.4089, 0.25], ["Sb", "4c", 0, 0.7501, 0.25]], "relaxed_in": "r²SCAN", "starting_structure": "a calculated one from the Alexandria database"}, "values": {"sites": {"La": {"Vzz_1e21_V_per_m2": 0.81, "asymmetry": 0.48, "isotope": "139La", "quadrupole_coupling_size_MHz": 4.05, "highest_NQR_line_MHz": 0.848}, "Cu1": {"Vzz_1e21_V_per_m2": 1.11, "asymmetry": 0.62, "Vzz_axis": "along a", "isotope": "63Cu", "quadrupole_coupling_size_MHz": 5.89, "highest_NQR_line_MHz": 3.13}, "Cu2": {"Vzz_1e21_V_per_m2": 1.22, "asymmetry": 0.1, "Vzz_axis": "along c", "isotope": "63Cu", "quadrupole_coupling_size_MHz": 6.46, "highest_NQR_line_MHz": 3.24}, "Sb1": {"Vzz_1e21_V_per_m2": 11.9, "asymmetry": 0.24, "isotope": "121Sb", "quadrupole_coupling_size_MHz": 157, "highest_NQR_line_MHz": 46.5}, "Sb2": {"Vzz_1e21_V_per_m2": -38.9, "asymmetry": 0.01, "isotope": "121Sb", "quadrupole_coupling_size_MHz": 511, "highest_NQR_line_MHz": 153}}}, "ground_state": {"method": "r²SCAN", "program": "dft", "energy_above_hull_meV_per_atom": 53, "magnetic_order": "none"}, "notes_on_the_results": {"notes": ["At Cu1, a coarser mesh of k-points changes the gradient by 6%.", "By Löwdin's projections, Cu1's d orbitals hold 9.78 electrons, and dxy + dx²−y² − (dxz + dyz)/2 − dz² is −0.01, with z along the axis of Vzz; Cu2's d orbitals hold 9.80 electrons, and dxy + dx²−y² − (dxz + dyz)/2 − dz² is −0.01, with z along the axis of Vzz. These counts move charge from anions to cations, so they compare only between sites with like neighbours, and to about 0.03 electron. A positive imbalance makes Vzz more positive, but uneven p orbitals, which aren't counted, often outweigh it.", "At La, Sb1 and Sb2, a coarser mesh of k-points may change the gradient by up to a quarter, or by 0.04 × 10²¹ V/m² where it is small."]}, "run_times": {"this_property": ["r²SCAN single point with electric field gradients, 2 runs (10 atoms): 18 s (810 k-points) and 28 s (1,760 k-points) on 16 vCPUs (AMD EPYC).", "r²SCAN single point (10 atoms, 495 k-points): 17 s on 16 vCPUs (AMD EPYC).", "Together these used 17 vCPU-minutes."]}}